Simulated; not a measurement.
{"formula": "Ni8GeSi2", "space_group": "Immm", "property": "Bader charges", "method": {"name": "r²SCAN, with Bader's analysis of the density", "program": "our DFT code", "known_error": "In our tests on over 100 crystals, our DFT code's and VASP's mean charges of an element differed by 0.01 e in the median, and by about 0.3 e at most, in perchlorates, where our DFT code's match a calculation with all the electrons."}, "notes": ["Sites are numbered by element in the order of the structure's list, and are given only where an element's atoms differ by 0.05 e or more.", "A Bader charge is not an oxidation state: in a salt it's usually smaller, and in an alloy it also counts how the atoms share the space.", "Our own script averages the atoms' charges, and gives any maximum of the density on a bond between two like atoms of a non-metal or metalloid to those atoms.", "Electrons between the atoms, as in an electride, count as an atom's unless the density has a maximum there."], "structure": {"cell": {"a": 3.634, "b": 6.264, "c": 10.668}, "sites": [["Ni", "4g", 0, 0.3023, 0], ["Ni", "4i", 0, 0, 0.1504], ["Ni", "8l", 0, 0.2241, 0.3369], ["Ge", "2b", 0, 0.5, 0.5], ["Si", "4j", 0.5, 0, 0.3145]], "relaxed_in": "r²SCAN", "starting_structure": "a calculated one from the Alexandria database"}, "values": {"mean_charges_e": {"Ni": -0.15, "Ge": 0.17, "Si": 0.5}, "charges_of_unlike_sites_e": {"Ni1": -0.1, "Ni2": -0.05, "Ni3": -0.21}, "mean_basin_volumes_Å3": {"Ni": 11.0, "Ge": 12.4, "Si": 10.5}}, "ground_state": {"method": "r²SCAN", "program": "our DFT code", "energy_above_hull_meV_per_atom": 32, "magnetic_order": "none"}, "run_times": {"this_property": ["Our DFT code, r²SCAN single point with Bader charges (11 atoms, 768 k-points): 56 s on 4 vCPUs (AMD EPYC)."]}}